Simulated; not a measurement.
{"formula": "PdBr2", "space_group": "C2/c", "property": "Bader charges", "method": {"name": "r²SCAN+rVV10, with Bader's analysis of the density", "program": "our DFT code", "known_error": "In our tests on over 100 crystals, our DFT code's and VASP's mean charges of an element differed by 0.01 e in the median, and by about 0.3 e at most, in perchlorates, where our DFT code's match a calculation with all the electrons."}, "notes": ["A Bader charge is not an oxidation state: in a salt it's usually smaller, and in an alloy it also counts how the atoms share the space.", "Our own script averages the atoms' charges, and gives any maximum of the density on a bond between two like atoms of a non-metal or metalloid to those atoms.", "The remaining notes are on the crystal's structure and ground state.", "A real form can lie above another if it is made at high pressure or temperature. DFT can also misrank two forms, as r²SCAN puts rutile above anatase, and hcp Co above bcc."], "caution": "The crystal's structure or ground state is in some doubt; see the notes after the results.", "values": {"mean_charges_e": {"Pd": 0.47, "Br": -0.24}, "mean_basin_volumes_Å3": {"Pd": 19.3, "Br": 30.5}}, "structure": {"cell": {"a": 12.847, "b": 3.917, "c": 6.519, "beta": 101.44}, "sites": [["Pd", "4a", 0, 0, 0], ["Br", "8f", 0.1327, 0.1881, 0.3019]], "relaxed_in": "r²SCAN+rVV10", "starting_structure": "a calculated one from the Materials Project"}, "ground_state": {"method": "r²SCAN+rVV10", "program": "our DFT code", "energy_above_hull_meV_per_atom": 21, "magnetic_order": "none"}, "notes_on_the_results": {"notes": ["The remaining notes are on the crystal's structure and ground state.", "The crystal lies 21 meV per atom above another structure of this formula, one built by analogy with a form of PdI₂, in space group P2_1/c.", "In our tests on compounds of Rh, Ir, Pd, Pt or Au with oxygen or a halogen, so narrow a gap in r²SCAN+rVV10 was typically 45 to 65% narrower than HSE06's, which may itself be too wide."]}, "run_times": {"this_property": ["Our DFT code, r²SCAN+rVV10 single point with Bader charges (6 atoms, 240 k-points): 16 s on 4 vCPUs (AMD EPYC)."]}}